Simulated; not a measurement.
{"formula": "RnF4", "space_group": "P2_1/c", "property": "band gap", "method": {"name": "HSE06, without phonons or spin–orbit coupling, but for the values that name the coupling", "program": "dft", "known_error": "In our tests on crystals of molecules or rare-gas atoms, HSE06's gap was 2 to 4.6 eV narrower than our G₀W₀'s and 3.8 narrower than one measured band gap, though 0.3 above one edge of absorption."}, "notes": ["HSE06's band edges were sought on its k-mesh, at points where the ground state's bands lie at or near their edges, and where its own levels pointed to a narrower gap. So a place that symmetry doesn't fix is usually taken from those bands, and is only rough.", "The change that spin–orbit coupling makes to the gap is from HSE06 made self-consistent with it.", "Coordinates of k are in the reciprocal axes of the conventional cell.", "The remaining notes are on the crystal's structure and ground state.", "Nearly all the compounds of Rn from which the hull is built are copies of like elements' compounds, so a missing competing phase is likelier than usual."], "structure": {"cell": {"a": 4.699, "b": 5.547, "c": 6.981, "beta": 118.1}, "sites": [["Rn", "2a", 0, 0, 0], ["F", "4e", 0.0404, 0.0148, 0.3039], ["F", "4e", 0.4279, 0.6803, 0.6245]], "relaxed_in": "r²SCAN+rVV10", "starting_structure": "a guess, made by putting other elements into another crystal's structure, with its cell estimated from like compounds, by learned potentials and a fit to DFT's volumes"}, "values": {"band_gap_eV": 4.4, "gap_type": "indirect", "valence_top_at": "near k = (0.17, 0, −0.02)", "conduction_bottom_at": "near k = (0.45, 0, −0.66)", "least_direct_gap_eV": 4.51, "least_direct_gap_at": "Γ", "band_gap_with_spin_orbit_eV": 4.41, "least_direct_gap_with_spin_orbit_eV": 4.65}, "ground_state": {"method": "r²SCAN+rVV10", "program": "dft", "energy_above_hull_meV_per_atom": 0, "band_gap_eV": 3.27, "band_gap_with_spin_orbit_eV": 3.17, "magnetic_order": "none"}, "notes_on_the_results": {"notes": ["The remaining notes are on the crystal's structure and ground state.", "Spin–orbit coupling, left out unless a result names it, is strong in Rn. In our tests it narrowed the gap of well-separated Rn atoms by 1.0 eV and RnF₂'s by 0.6, and lowered RnF₂'s formation energy by 0.4 eV per Rn atom."]}, "run_times": {"this_property": ["HSE06 single point with band energies, 2 runs (10 atoms): 14 s (24 k-points, bands at 3 k-points) and 24 s (36 k-points, bands at 10 k-points) on 16 vCPUs (Intel Xeon).", "HSE06+SOC single point with band energies (10 atoms, 24 k-points, bands at 3 k-points): 2.5 min on 16 vCPUs (Intel Xeon).", "Together these used 50 vCPU-minutes."]}}